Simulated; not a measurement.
{"formula": "HfZrAs2Se2", "space_group": "Imm2", "property": "plasma frequency and Fermi velocity", "method": {"name": "r²SCAN", "program": "The DFT code and BoltzTraP2 26.3.1", "known_error": "In our tests on 28 metals, its plasma frequencies missed the measured ones by 13% in the median and were mostly too high, most of all in the magnets Fe and FeSn, at 1.7 and 2.6 times the measured."}, "notes": ["BoltzTraP2 interpolated the bands from 5503 irreducible k-points. The sums over the Fermi surface are at 300 K, without spin–orbit coupling. The plasma frequency is Drude's, unscreened. All electrons are taken to have one mean free path λ, which isn't calculated. Correlations that make electrons heavier are left out."], "caution": "Some of these results are doubtful; see the notes after them.", "values": {"plasma_frequency_eV": 1.41, "rms_fermi_velocity_1e5_m_per_s": 3.5, "resistivity_times_mean_free_path_1e-16_ohm_m2": 99.3, "lowest_plasma_frequency_eV": 0.77, "highest_plasma_frequency_eV": 2.15, "resistivity_times_mean_free_path_along_best_axis_1e-16_ohm_m2": 46.4, "resistivity_times_mean_free_path_along_worst_axis_1e-16_ohm_m2": 286}, "structure": {"cell": {"a": 3.672, "b": 5.219, "c": 12.787}, "sites": [["Hf", "2a", 0, 0, 0], ["Zr", "2a", 0, 0, 0.2633], ["As", "4d", 0, 0.2377, 0.631], ["Se", "2b", 0, 0.5, 0.3442], ["Se", "2b", 0, 0.5, 0.9222]], "relaxed_in": "r²SCAN", "starting_structure": "a calculated one from the Open Quantum Materials Database"}, "ground_state": {"method": "r²SCAN", "program": "dft", "energy_above_hull_meV_per_atom": 23, "magnetic_order": "none"}, "notes_on_the_results": {"notes": ["The plasma frequency is 2.15 eV along a, 0.90 along c and 0.77 along b, with a root mean square of 1.41. On their own k-mesh, these sums have 0.13 states per eV and atom at the Fermi level.", "The resistivity times λ is 46.4 × 10⁻¹⁶ Ω m² along a, 193 along c and 286 along b, with a harmonic mean of 99.3.", "In this method it has few carriers, whose number rests on a slight overlap of the bands, so these figures are only rough."]}, "run_times": {"this_property": ["r²SCAN single point with band energies (6 atoms, 432 k-points, bands at 112 k-points): 26 s on 4 vCPUs (AMD EPYC).", "r²SCAN single point with band energies, 9 runs (6 atoms, 432 k-points): from 13 s (bands at 306 k-points) to 57 s (bands at 2,751 k-points) on 16 vCPUs (AMD EPYC), summing to 4.1 min.", "BoltzTraP2, band interpolation and Boltzmann transport, 4 runs (6 atoms, 5 bands): from 3 s (112 irreducible k-points) to 16 s (1,874 irreducible k-points) on 4 vCPUs (AMD EPYC), summing to 29 s.", "BoltzTraP2, band interpolation and Boltzmann transport (6 atoms, 5 bands, 5,503 irreducible k-points): 89 s on 32 vCPUs (Intel Xeon).", "Together these used 1.9 vCPU-hours."]}}